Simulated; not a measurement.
{"series": "dissociative adsorption, as the site's atoms change (reaction: Ga(CH₃)₃(g) → Ga(CH₃)₂* + CH₃*; crystal: GaN; face: (10-10); cover of the other sites: none; site: two bonded surface atoms)", "what_changes": "the site's atoms", "about": "These values are gathered from the members' own records, and the series may have further members that aren't given here. A pair of members is compared in the methods that have both. The methods disagree on it if two put it in opposite orders, each by more than any stated margin, and it's otherwise too close to tell if one is within that margin. Signs are counted likewise. A percentage is null where the mean size is within the margin. Agreement between methods doesn't show that they're right.", "quantities": [{"quantity": "the largest rise on the whole way from the reactants to the products, any desorption included, in eV", "methods_and_checks": ["Plane-wave PAW DFT on slabs in the DFT code, with no zero-point terms. A learned potential proposed the structures, r²SCAN+rVV10 converged them, and any other method is a single point on those. This sort of step missed our check against measurements. Against 3 measured activation energies of hydrides' and HCl's sticking on Si(001) and Ge(001), with zero-point terms added and the lowest of our mechanisms for each, r²SCAN+rVV10 was off by 0.33 eV on average (98% of their mean size), and too low in each. On the same structures the error was 0.26 eV (77%) in HSE06-D3(BJ), 0.21 eV (62%) in rev-vdW-DF2, 0.19 eV (57%) in RPBE. An apparent activation energy of sticking is only a rough measure of the saddle's energy from the gas. RPBE has no dispersion term, so can put a state that dispersion binds, as it does a large adsorbed molecule, far too high. The methods' agreement is therefore also counted without it."], "members": [{"member": "at two bonded surface atoms (bare Al and bare N)", "note": "No saddle was found.", "r²SCAN+rVV10": 0.0}, {"member": "at two bonded surface atoms (bare B and bare N)", "r²SCAN+rVV10": 0.87, "HSE06-D3(BJ)": 0.83, "rev-vdW-DF2": 0.82, "RPBE": 0.88, "ωB97M-V": 0.93}, {"member": "at two bonded surface atoms (bare Ga and bare N)", "note": "A path with no barrier was found. The rise from the adsorbed complex is unknown."}, {"member": "at two bonded surface atoms (bare In and bare N)", "note": "A path with no barrier was found. The rise from the adsorbed complex is unknown."}, {"member": "at two bonded surface atoms (bare Sc and bare N)", "note": "No stable product was found."}]}, {"quantity": "the reaction energy, in eV", "methods_and_checks": ["Plane-wave PAW DFT on slabs in the DFT code, with no zero-point terms. A learned potential proposed the structures, r²SCAN+rVV10 converged them, and any other method is a single point on those. This sort of step missed our check against measurements. Against 3 measured activation energies of hydrides' and HCl's sticking on Si(001) and Ge(001), with zero-point terms added and the lowest of our mechanisms for each, r²SCAN+rVV10 was off by 0.33 eV on average (98% of their mean size), and too low in each. On the same structures the error was 0.26 eV (77%) in HSE06-D3(BJ), 0.21 eV (62%) in rev-vdW-DF2, 0.19 eV (57%) in RPBE. An apparent activation energy of sticking is only a rough measure of the saddle's energy from the gas. RPBE has no dispersion term, so can put a state that dispersion binds, as it does a large adsorbed molecule, far too high. The methods' agreement is therefore also counted without it."], "members": [{"member": "at two bonded surface atoms (bare Al and bare N)", "r²SCAN+rVV10": -2.54, "HSE06-D3(BJ)": -2.69, "rev-vdW-DF2": -2.26, "RPBE": -1.19, "ωB97M-V": -2.58}, {"member": "at two bonded surface atoms (bare B and bare N)", "r²SCAN+rVV10": -1.21, "HSE06-D3(BJ)": -1.34, "rev-vdW-DF2": -0.99, "RPBE": 0.29, "ωB97M-V": -1.21}, {"member": "at two bonded surface atoms (bare Ga and bare N)", "r²SCAN+rVV10": -2.57, "HSE06-D3(BJ)": -2.71, "rev-vdW-DF2": -2.28, "RPBE": -1.19, "ωB97M-V": -2.65}, {"member": "at two bonded surface atoms (bare In and bare N)", "note": "In its lowest product a fragment is also bonded to a further atom of the surface, and other members may have missed such a form. Its reaction energy is for the product in which Ga(CH₃)₂ goes to the In atom and CH₃ to the N atom, and its other values are for a path on which Ga(CH₃)₂ goes to the N atom and CH₃ to the In atom.", "r²SCAN+rVV10": -3.11, "HSE06-D3(BJ)": -3.33, "rev-vdW-DF2": -2.96, "RPBE": -1.81, "ωB97M-V": -3.2}], "agreement": {"margin": 0.03, "all methods but RPBE": {"on_each_member's_sign": {"agree": 4, "disagree": 0}, "on_each_pair's_order": {"agree": 5, "disagree": 0, "too_close_to_tell": 1}}, "all methods": {"on_each_member's_sign": {"agree": 3, "disagree": 1}, "on_each_pair's_order": {"agree": 5, "disagree": 0, "too_close_to_tell": 1}}, "HSE06-D3(BJ) against r²SCAN+rVV10": {"on_each_member's_sign": {"agree": 4, "disagree": 0}, "on_each_pair's_order": {"agree": 5, "disagree": 0, "too_close_to_tell": 1}, "mean_difference": -0.16, "mean_absolute_difference_as_percent_of_the_mean_size": 6.8, "mean_absolute_difference_in_changes_between_members_as_percent_of_their_mean_size": 4.9}, "rev-vdW-DF2 against r²SCAN+rVV10": {"on_each_member's_sign": {"agree": 4, "disagree": 0}, "on_each_pair's_order": {"agree": 5, "disagree": 0, "too_close_to_tell": 1}, "mean_difference": 0.235, "mean_absolute_difference_as_percent_of_the_mean_size": 10.0, "mean_absolute_difference_in_changes_between_members_as_percent_of_their_mean_size": 8.4}, "ωB97M-V against r²SCAN+rVV10": {"on_each_member's_sign": {"agree": 4, "disagree": 0}, "on_each_pair's_order": {"agree": 5, "disagree": 0, "too_close_to_tell": 1}, "mean_difference": -0.0525, "mean_absolute_difference_as_percent_of_the_mean_size": 2.2, "mean_absolute_difference_in_changes_between_members_as_percent_of_their_mean_size": 5.4}, "RPBE against r²SCAN+rVV10": {"on_each_member's_sign": {"agree": 3, "disagree": 1}, "on_each_pair's_order": {"agree": 5, "disagree": 0, "too_close_to_tell": 1}, "mean_difference": 1.38, "mean_absolute_difference_as_percent_of_the_mean_size": 58.6, "mean_absolute_difference_in_changes_between_members_as_percent_of_their_mean_size": 11.0}}}, {"quantity": "the adsorption energy, in eV", "methods_and_checks": ["Plane-wave PAW DFT on slabs in the DFT code, with no zero-point terms. A learned potential proposed the structures, r²SCAN+rVV10 converged them, and any other method is a single point on those. This sort of step missed our check against measurements. Against 3 measured activation energies of hydrides' and HCl's sticking on Si(001) and Ge(001), with zero-point terms added and the lowest of our mechanisms for each, r²SCAN+rVV10 was off by 0.33 eV on average (98% of their mean size), and too low in each. On the same structures the error was 0.26 eV (77%) in HSE06-D3(BJ), 0.21 eV (62%) in rev-vdW-DF2, 0.19 eV (57%) in RPBE. An apparent activation energy of sticking is only a rough measure of the saddle's energy from the gas. RPBE has no dispersion term, so can put a state that dispersion binds, as it does a large adsorbed molecule, far too high. The methods' agreement is therefore also counted without it."], "members": [{"member": "at two bonded surface atoms (bare B and bare N)", "r²SCAN+rVV10": -1.46, "HSE06-D3(BJ)": -1.55, "rev-vdW-DF2": -1.16, "RPBE": 0.03, "ωB97M-V": -1.5}, {"member": "at two bonded surface atoms (bare Ga and bare N)", "r²SCAN+rVV10": -1.67, "HSE06-D3(BJ)": -1.79, "rev-vdW-DF2": -1.35, "RPBE": -0.15, "ωB97M-V": -1.75}, {"member": "at two bonded surface atoms (bare In and bare N)", "note": "In its lowest product a fragment is also bonded to a further atom of the surface, and other members may have missed such a form. Its reaction energy is for the product in which Ga(CH₃)₂ goes to the In atom and CH₃ to the N atom, and its other values are for a path on which Ga(CH₃)₂ goes to the N atom and CH₃ to the In atom.", "r²SCAN+rVV10": -1.95, "HSE06-D3(BJ)": -2.06, "rev-vdW-DF2": -1.56, "RPBE": -0.34, "ωB97M-V": -2.03}, {"member": "at two bonded surface atoms (bare Sc and bare N)", "r²SCAN+rVV10": -2.3, "HSE06-D3(BJ)": -2.5, "rev-vdW-DF2": -1.97, "RPBE": -0.88, "ωB97M-V": -2.39}], "agreement": {"margin": 0.03, "all methods but RPBE": {"on_each_member's_sign": {"agree": 4, "disagree": 0}, "on_each_pair's_order": {"agree": 6, "disagree": 0}}, "all methods": {"on_each_member's_sign": {"agree": 3, "disagree": 0, "too_close_to_tell": 1}, "on_each_pair's_order": {"agree": 6, "disagree": 0}}, "HSE06-D3(BJ) against r²SCAN+rVV10": {"on_each_member's_sign": {"agree": 4, "disagree": 0}, "on_each_pair's_order": {"agree": 6, "disagree": 0}, "mean_difference": -0.13, "mean_absolute_difference_as_percent_of_the_mean_size": 7.0, "mean_absolute_difference_in_changes_between_members_as_percent_of_their_mean_size": 12.1}, "rev-vdW-DF2 against r²SCAN+rVV10": {"on_each_member's_sign": {"agree": 4, "disagree": 0}, "on_each_pair's_order": {"agree": 6, "disagree": 0}, "mean_difference": 0.335, "mean_absolute_difference_as_percent_of_the_mean_size": 18.2, "mean_absolute_difference_in_changes_between_members_as_percent_of_their_mean_size": 10.0}, "ωB97M-V against r²SCAN+rVV10": {"on_each_member's_sign": {"agree": 4, "disagree": 0}, "on_each_pair's_order": {"agree": 6, "disagree": 0}, "mean_difference": -0.0725, "mean_absolute_difference_as_percent_of_the_mean_size": 3.9, "mean_absolute_difference_in_changes_between_members_as_percent_of_their_mean_size": 5.4}, "RPBE against r²SCAN+rVV10": {"on_each_member's_sign": {"agree": 3, "disagree": 0, "too_close_to_tell": 1}, "on_each_pair's_order": {"agree": 6, "disagree": 0}, "mean_difference": 1.51, "mean_absolute_difference_as_percent_of_the_mean_size": 81.8, "mean_absolute_difference_in_changes_between_members_as_percent_of_their_mean_size": 21.4}}}]}